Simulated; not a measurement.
{"formula": "Y2Sc4Se9", "space_group": "P-3c1", "property": "orbital make-up of the electronic states", "method": {"name": "r²SCAN+rVV10, with Löwdin's projections of the states", "program": "our DFT code", "known_error": "In our tests on 61 crystals, our DFT code and VASP agreed within 0.05 eV on a centre and 1 point on a share nine times in ten, but another choice of orbitals often changes a share by 10 to 60% of itself, and typically moves a centre by 0.1 eV, or by 0.3 for an early metal's d and 0.7 for a metal's p."}, "notes": ["Our DFT code projects the states on free atoms' orbitals, made orthogonal by Löwdin's method, and our own script averages over energy, so counts and shares are approximate.", "A shell's centre is the mean energy of the middle 80% of its filled states, over all its element's atoms, and its marks are the means around their 10% and 90% points. Its count includes its share of the bonds, so a formally empty shell has one too.", "Energies are from the valence-band top, and states are counted down to −17 eV. A shell may have gaps between its marks, so its centre is a mean and needn't be a level. Weight in a distant band can pull a mark far out, and the centre too.", "The shares of the highest filled and the lowest empty state are means over any states that are degenerate with them. Those within 0.3 eV can differ, since a flatter band nearby can outweigh that state.", "The rest of the states lies in shells that aren't named, such as most elements' outer s, or in no orbital, as between the atoms. Most metals' empty p shells aren't projected on, so their neighbours' counts and shares take in part of that weight.", "The d shells of Y and Sc are wide enough to take in part of the neighbours' states, so their weight in the filled states can be too high.", "These states are calculated without spin–orbit coupling, which would split Se 4p.", "The remaining notes are on the crystal's structure and ground state.", "The gap in r²SCAN+rVV10 is typically 20 to 30% too narrow, by our tests."], "values": {"filled_shells": {"Y 4d": {"electrons_per_atom": 1.7, "centre_eV": null, "lower_mark_eV": null, "upper_mark_eV": -1.0}, "Sc 3d": {"electrons_per_atom": 1.6, "centre_eV": null, "lower_mark_eV": null, "upper_mark_eV": -1.0}, "Se 4p": {"electrons_per_atom": 4.8, "centre_eV": -2.11, "lower_mark_eV": -3.7, "upper_mark_eV": -0.7}}, "shares_within_0.3_eV_of_the_valence_band_top_percent": {"Se 4p": 91, "Sc 3d": 5, "Y 4d": 2, "the rest": 2}, "shares_within_0.3_eV_of_the_conduction_band_bottom_percent": {"Sc 3d": 73, "Y 4d": 17, "Se 4p": 5, "the rest": 5}, "shares_of_the_highest_filled_state_percent": {"Se 4p": 94, "Sc 3d": 3, "Y 4d": 1, "the rest": 2}, "shares_of_the_lowest_empty_state_percent": {"Sc 3d": 74, "Y 4d": 18, "Se 4p": 3, "the rest": 5}}, "structure": {"cell": {"a": 6.867, "c": 18.722}, "sites": [["Y", "4c", 0, 0, 0.1512], ["Sc", "4d", "1/3", "2/3", 0.01], ["Sc", "4d", "1/3", "2/3", 0.3215], ["Se", "6f", 0.3225, 0, 0.25], ["Se", "12g", 0.0201, 0.3717, 0.9172]], "relaxed_in": "r²SCAN+rVV10", "starting_structure": "a calculated one from the Alexandria database"}, "ground_state": {"method": "r²SCAN+rVV10", "program": "our DFT code", "energy_above_hull_meV_per_atom": 52, "magnetic_order": "none"}, "notes_on_the_results": {"notes": ["Part of Y 4d lies far down, among the s bands, which pull its lower mark down to −11.4 eV, and can pull its centre too, which comes out at −3.25 eV, so neither is given as a value.", "Part of Sc 3d lies far down, among the s bands, which pull its lower mark down to −8.1 eV, and can pull its centre too, which comes out at −2.42 eV, so neither is given as a value."]}, "run_times": {"this_property": ["Our DFT code, r²SCAN+rVV10 single point with density of states (30 atoms, 75 k-points, 300-point k-mesh for the density of states): 2.2 min on 16 vCPUs (Intel Xeon)."]}}